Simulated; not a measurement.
{"formula": "MnPSe3", "space_group": "R-3", "property": "the band gap in the modified Becke–Johnson potential, a semilocal stand-in for a hybrid", "method": {"name": "the mBJ potential, starting from the crystal as relaxed in r²SCAN+rVV10", "program": "VASP 6.6.1", "run_in": "mBJ", "in_general": "Tran and Blaha's potential (2009) is made for gaps. It is self-consistent on the ground state's structure and magnetic order, without spin–orbit coupling. In our tests against measured gaps, it erred by 0.2 eV without bias for 29 common s–p semiconductors, where r²SCAN was 0.55 too low. mBJ averaged 0.7 too low for wide-gap insulators, 0.4 for empty d shells and 1.3 for copper(I). Open d shells can be far off. VASP gives the potential and its levels, and our own scripts find the band edges.", "caveats": ["The authors of mBJ fitted its two parameters to the measured band gaps of 23 solids, and this crystal may have been among them."]}, "values": {"band_gap_in_mBJ_in_eV": 1.64, "excess_of_the_least_direct_gap_over_the_band_gap_in_mBJ_in_eV": 0.05}, "structure": {"cell": {"a": 6.354, "c": 20.072}, "sites": [["Mn", "6c", 0, 0, 0.1675], ["P", "6c", 0, 0, 0.4446], ["Se", "18f", -0.0009, 0.3351, 0.2512]], "relaxed_in": "r²SCAN+rVV10", "starting_structure": "a calculated one from the Materials Project"}, "notes_on_the_results": {"notes": ["Band gap in mBJ, by VASP, on the structure and in the magnetic order that r²SCAN+rVV10 gave: 1.64 eV, indirect, from a point near k = (0.33, −0.17, 0.34) to a point near k = (0.33, 0.32, 0.13). The least direct gap is 1.69 eV, at a point near k = (0.65, −0.32, 0.6). Here k is in the reciprocal axes of the conventional cell.", "The potential's strength c, which follows from the cell's mean of |∇ρ|/ρ, is 1.24. Becke and Johnson's own potential has c = 1.", "Band gap in r²SCAN+rVV10 itself, by our DFT code in the ground state: 1.58 eV, indirect, from a point near k = (0.31, −0.16, 0.21) to a point near k = (0.33, 0.33, 0.1).", "Moments within atomic spheres in mBJ: Mn 4.34 μB (r²SCAN+rVV10 has 4.38)."]}, "run_times": {"this_calculation": ["VASP, mBJ ground state and band-edge search, including its r²SCAN start (10 atoms, 50 k-points, spin-polarised): 5.3 min on 16 vCPUs (AMD EPYC)."]}}